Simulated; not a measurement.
{"formula": "Ca2Au3", "space_group": "Immm", "property": "Bader charges", "method": {"name": "r²SCAN, with Bader's analysis of the density", "program": "our DFT code", "known_error": "In our tests on over 100 crystals, our DFT code's and VASP's mean charges of an element differed by 0.01 e in the median, and by about 0.3 e at most, in perchlorates, where our DFT code's match a calculation with all the electrons."}, "notes": ["Sites are numbered by element in the order of the structure's list, and are given only where an element's atoms differ by 0.05 e or more.", "A Bader charge is not an oxidation state: in a salt it's usually smaller, and in an alloy it also counts how the atoms share the space.", "Our own script averages the atoms' charges, and gives any maximum of the density on a bond between two like atoms of a non-metal or metalloid to those atoms.", "Electrons between the atoms, as in an electride, count as an atom's unless the density has a maximum there.", "The values leave out spin–orbit coupling."], "values": {"mean_charges_e": {"Ca": 1.43, "Au": -0.95}, "charges_of_unlike_sites_e": {"Au1": -0.81, "Au2": -1.02}, "mean_basin_volumes_Å3": {"Ca": 13.9, "Au": 29.3}}, "structure": {"cell": {"a": 4.223, "b": 6.626, "c": 8.258}, "sites": [["Ca", "4i", 0, 0, 0.2842], ["Au", "2b", 0, 0.5, 0.5], ["Au", "4g", 0, 0.2905, 0]], "relaxed_in": "r²SCAN", "starting_structure": "a calculated one from the Alexandria database"}, "ground_state": {"method": "r²SCAN", "program": "our DFT code", "energy_above_hull_meV_per_atom": 12, "magnetic_order": "none"}, "run_times": {"this_property": ["Our DFT code, r²SCAN single point with Bader charges (5 atoms, 768 k-points): 16 s on 4 vCPUs (AMD EPYC)."]}}